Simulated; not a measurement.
{"fragment": "Ni(CH2CHCH2)Cp", "formula": "NiC8H10", "covered_by": "CH3*, 6 in the cell, or 5.7 a nm²", "abbreviations": {"Cp": "cyclopentadienyl, C5H5"}, "face": "δ-Ni₂Si(100)", "about": "Part of a network of reactions for the thermal atomic layer deposition of Ni2Si on itself. The slab was cut from the crystal at rev-vdW-DF2's lattice (a = 5.016, b = 3.715, c = 7.040 Å), and is 6.9 Å thick, with its lowest 44% of atoms held and Ni outermost. In rev-vdW-DF2 it had the lowest surface energy, by only 1 to 3%, of 57 endings of 9 low-index faces that aren't polar, each in its smallest cell, at chemical potentials midway between those of the film's equilibria with its two neighbouring solids. In rev-vdW-DF2's tests of this slab with Cl, CO and an adatom, a finer k-mesh than the energies' moved an energy of adsorption by up to 0.007 eV (0.5%), a wider cell (where the site was the same) by 0.009 eV (0.7%), and more held layers by 0.07 eV (5.0%), where the percentages are of those energies' mean size. The film is taken to be this form of the crystal, though it may grow in another, or be amorphous.", "method": "Plane-wave PAW DFT in our DFT code. rev-vdW-DF2 made the structures and vibrations, from starts that learned potentials proposed, and r²SCAN+rVV10, optB88-vdW and RPBE are single points on those structures. optB88-vdW is close kin to rev-vdW-DF2, so their agreement shows little. RPBE has no dispersion, so it binds large fragments too weakly, to the slab and to each other. A star marks what is adsorbed. Energies are electronic, with no zero-point energy unless they say so. PET-MAD ran with D3 dispersion. The slab is Ni48Si24, with its lowest 32 atoms held, in a cell of 1.05 nm² by 27.5 Å, with a dipole correction. Its k-mesh is 2×2 shifted for structures and 3×3 for energies, which are extrapolated from a Gaussian smearing of 0.2 eV. Each energy had a search for lower electronic states. rev-vdW-DF2's also tested for a magnet, and the other methods have spin only where it found one. In a bond or a structure the slab's atoms are marked (s) and the layer's (l), and z is from the slab's highest atom under the layer alone. Atoms count as bonded within 1.22 times the sum of their covalent radii plus 0.1 Å, and hollows of different stacking aren't told apart. Wavenumbers are with the slab held still, so by the reduced mass the stretch of a bond to one of its atoms is too low, by up to about half where that atom is much the lighter. The layer is held still too, so the stretch of a heavy atom's bond to one of its light atoms can be several times too low. The layer's copies are spectators, and whatever the equation names is added to them. Every structure has that same count, which stay whole on the slab but are arranged anew, and its energy is taken against the layer alone, as its own search arranged it, which needn't be the lowest way. What is added can squeeze the spectators into the rest of a small cell, which can cost more than on a wide face at this coverage. Only a metal atom that is added, bare or in a complex, may bond to spectators, and not if one of its ligands is their like. Any other bond to one counts as another species, and so as another step. Whether such a layer would form, or last at a process's temperature, isn't tested here.", "the_layer_alone_in_rev-vdW-DF2": {"copies_by_their_bonds": {"C to 1 Ni and 1 Si": 2, "C to 2 Ni; H to 1 Ni": 2, "C to 1 Ni and 1 Si; H to 1 Ni": 2}}, "known_errors": ["Against 9 binding energies of H, O and small molecules on Ru, Rh and Ir, derived from measurements, the mean absolute error was 0.33 eV (29% of the mean size) in rev-vdW-DF2, 0.49 (43%) in r²SCAN+rVV10, 0.33 (29%) in optB88-vdW and 0.29 (25%) in RPBE. In rev-vdW-DF2, all of them were too strong. RPBE's error is mostly that of NH₃ and two alkanes, which it binds too weakly or not at all. In rev-vdW-DF2, 7 differences between them of over 0.2 eV (0.61 on average) were 25% off, and 100% had the right sign. So rev-vdW-DF2 missed our pass mark (0.2 eV and 25%, with differences under 50% off and 85% right in sign). Trends between faces are barely tested. No measured case had a halogen, a precursor or a large ligand, or was on Mo or a compound.", "In all 26 whole reactions that were checked against tabulated enthalpies (of metal halides, carbonyls and RuO₄), all four methods put the way from the gaseous precursor to the film too far uphill, by a mean 1.6 to 1.9 eV a molecule (47% to 57% of the mean size). Their spread doesn't show this error, and how it's shared among the steps is unknown.", "That check is of clean faces. Among spectators only two values were checked, water's binding among O on Ru and CO's barrier to burning among O on Rh (with 0.44 of a layer, against the measured 0.5), and the mean absolute error was 0.18 eV (20% of the mean size) in rev-vdW-DF2, 0.33 (37%) in r²SCAN+rVV10, 0.18 (21%) in optB88-vdW and 0.27 (30%) in RPBE. These are too few for a pass.", "A lower arrangement may exist. A fragment that is no step's reactant has seldom had such a start.", "Of 161 random states and tops on covered faces, a search twice as long from another seed found one lower by over 0.1 eV for 29 (18%), by 1.12 eV at most, and only a higher one for 25. It found one for 1 of the 2 that had none.", "In 14 random cases with no spin in the narrower cells, VASP's r²SCAN+rVV10 gave the saddles' heights over their two ends within 0.008 eV of this program's on average (1.0% of their mean size), and 0.04 eV at worst."], "search": "The learned potential PET-MAD relaxed 56 starts, and then 48 changes to the lowest. The starts brought the free molecule down onto the layer or into a hole in it, or took its poses from the clean face, so a lower form may lie behind a barrier. Some were set aside, as it broke up (4 starts); one of the slab's atoms left its site (1 start). Another learned potential relaxed the lowest again. DFT relaxed 6 of the proposed structures.", "reaction": "Ni(CH2CHCH2)Cp(g) → Ni(CH2CHCH2)(Cp)*", "its_energy_eV": {"covered": {"rev-vdW-DF2": -0.64, "r²SCAN+rVV10": -0.79, "optB88-vdW": -0.87, "RPBE": 0.66, "range": "1.53 eV, 207% of their mean size (0.23 eV without RPBE)", "signs": "differ, but only by RPBE's"}, "clean": {"rev-vdW-DF2": -3.25, "r²SCAN+rVV10": -3.56, "optB88-vdW": -3.1, "RPBE": -1.29}}, "rise_from_the_clean_face_eV": {"rev-vdW-DF2": 2.61, "r²SCAN+rVV10": 2.77, "optB88-vdW": 2.23, "RPBE": 1.96, "range": "0.81 eV, 34% of their mean size (0.54 eV without RPBE)", "signs": "agree"}, "in_rev-vdW-DF2": {"bonded": "C to 1 Ni (×2)", "bonded_on_the_clean_face": "Ni to 3 Ni and 2 Si; C to 2 Ni; C to 1 Ni (×5)", "bonds_to_the_slab_Å": {"C16–Ni(s)": [2.17], "C18–Ni(s)": [2.28]}, "own_bonds_Å": {"Ni1–C2": 2.0, "Ni1–C5": 1.93, "C2–C5": 1.42, "Ni1–C7": 2.0, "C5–C7": 1.42, "Ni1–C10": 2.07, "Ni1–C12": 2.11, "C10–C12": 1.42, "Ni1–C14": 2.07, "C12–C14": 1.42, "Ni1–C16": 2.16, "C14–C16": 1.46, "Ni1–C18": 2.15, "C10–C18": 1.46, "C16–C18": 1.44}, "bader_charge_e": -0.01, "bader_charges_e": {"Ni1": 0.56, "C2": -0.13, "C5": -0.07, "C7": -0.13, "C10": -0.12, "C12": -0.08, "C14": -0.12, "C16": -0.17, "C18": -0.16}, "work_function_eV": {"the_layer_alone": 3.9, "with_it": 3.66}, "wavenumbers_cm-1": "39 39 49 70 79 98 122 144 172 296 311 339 374 403 453 534 559 582 699 709 748 754 784 807 819 835 877 884 895 898 924 976 978 1003 1038 1042 1081 1172 1205 1232 1301 1308 1371 1385 1400 1453 1467 3006 3012 3047 3102 3104 3123 3135 3145 3153 3188", "to_the_nearest_spectators_Å": ["H17–H(l) 2.00", "H17–H(l) 2.03", "H11–H(l) 2.15"], "structure_Å": "Ni1 0.00 0.00 4.20; C2 0.13 -1.73 5.20; H3 -0.52 -2.42 4.66; H4 1.12 -2.13 5.46; C5 -0.43 -0.67 5.96; H6 0.12 -0.22 6.79; C7 -1.59 -0.05 5.42; H8 -2.33 -0.66 4.89; H9 -1.96 0.88 5.86; C10 0.03 1.78 3.15; H11 -0.47 2.70 3.46; C12 1.37 1.42 3.44; H13 2.08 2.01 4.02; C14 1.60 0.13 2.89; H15 2.53 -0.43 2.95; C16 0.44 -0.26 2.10; H17 0.25 -1.28 1.80; C18 -0.55 0.78 2.27; H19 -1.61 0.72 2.03; Ni(s) 0.07 0.46 0.09; H(l) 0.73 -3.22 1.87; H(l) -1.31 -2.56 1.55; H(l) -0.68 4.15 1.88"}, "notes": ["Ni(CH2CHCH2)(Cp)* is bound differently on the clean face (Ni to 3 Ni and 2 Si; C to 2 Ni; C to 1 Ni (×5)), so the two faces' values are of unlike states."], "doubts": ["Some of these results are doubtful; see the notes after them."], "notes_on_the_results": {"doubts": ["Ni(CH2CHCH2)(Cp)* on the clean face has a ring that lies on the slab, and holds its Ni by only one carbon, so it's well on the way to splitting."]}, "run_times": ["a search for a fragment's layers with the learned potential PET-MAD (128 atoms): 4,449 s on 16 vCPUs (AMD EPYC).", "anneals by molecular dynamics, and relaxations with a learned potential, and not DFT (96 atoms): 133 s on one shared H100.", "relaxations with a learned potential, and not DFT, 2 runs (96 to 115 atoms): 2 to 3 s each on one shared H100.", "rev-vdW-DF2 relaxation of a slab in our DFT code, 11 runs (96 to 115 atoms): 64 to 669 s each on 16 vCPUs (AMD EPYC, Intel Xeon).", "rev-vdW-DF2 single point on a slab in our DFT code, with a search for lower electronic states, 7 runs (96 to 115 atoms): 44 to 634 s each on 16 vCPUs (AMD EPYC, Intel Xeon).", "a search for a fragment's poses with the learned potential PET-MAD (91 atoms): 1,487 s on 16 vCPUs (AMD EPYC).", "a search for a fragment's poses among spectators with the learned potential PET-MAD (115 atoms): 1,811 s on 16 vCPUs (Intel Xeon).", "r²SCAN+rVV10 single point on a slab in our DFT code, with a search for lower electronic states, 4 runs (96 to 115 atoms): 274 to 611 s each on 16 vCPUs (AMD EPYC, Intel Xeon).", "optB88-vdW single point on a slab in our DFT code, with a search for lower electronic states, 4 runs (96 to 115 atoms): 45 to 76 s each on 16 vCPUs (AMD EPYC).", "RPBE single point on a slab in our DFT code, with a search for lower electronic states, 4 runs (96 to 115 atoms): 34 to 94 s each on 16 vCPUs (AMD EPYC, Intel Xeon).", "rev-vdW-DF2 force constants of an adsorbate by finite differences in our DFT code, 4 runs (115 atoms): 460 to 1,194 s each on 16 vCPUs (AMD EPYC, Intel Xeon).", "rev-vdW-DF2 relaxation with a molecule's height held in our DFT code, with the learned potential PET-MAD choosing the steps, 2 runs (115 atoms): 310 to 427 s each on 16 vCPUs (AMD EPYC)."]}